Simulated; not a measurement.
{"formula": "LaC2", "space_group": "I4/mmm", "property": "optical response and colour of a metal", "method": {"name": "r²SCAN", "program": "dft", "known_error": "In our tests on 21 metals, its reflectance near 633 nm missed the measured one by 4 percentage points in the median, but by 19 to 28 in copper, TiN and AuAl₂, and in an earlier test by 38 in VN."}, "notes": ["The spectrum is that of independent particles, without local fields or spin–orbit coupling. The free electrons' damping isn't calculated, but taken as 0.1 eV. The transitions between bands are smeared by 0.1 eV, and their lifetimes, which would smooth peaks and dips, are left out.", "A reflectance is a flat surface's at normal incidence, and the colour is that of its mirror reflection in daylight. They and ε are means over polarisations. The film is free-standing and has that mean ε, and the sunlight is AM1.5G. The sphere is far smaller than the wavelength, and a value for a range is a mean over photon energy. The dip is the lowest clear local minimum from 390 to 750 nm, and its place is only rough.", "r²SCAN misplaces the f levels of La, so the transitions from or to them are unreliable.", "The lowest plasmon is taken as the first energy at which ε₁ rises through zero with an ε₂ under 2, or under 5 if that zero is sharp. The strongest peak of energy loss can lie far higher."], "values": {"unscreened_plasma_energy_of_free_electrons_eV": 5.74, "least_unscreened_plasma_energy_over_polarisations_eV": 5.25, "polarisation_of_plasmon_and_onset": "along c", "lowest_plasmon_eV": 2.68, "interband_onset_eV": null, "width_of_clear_window_above_plasmon_eV": 0.13, "reflectance_percent": {"450 nm": 7, "550 nm": 62, "633 nm": 85, "650 nm": 86}, "permittivity_at_633_nm": {"ε1": -4.4, "ε2": 0.81}, "dip_in_reflectance": {"wavelength_nm": 450, "reflectance_percent": 7}, "interband_ε2": {"0.5 eV": 12, "0.75 eV": 3.7, "1 eV": 1.6, "1.25 eV": 1.0, "1.5 eV": 0.71, "2 eV": 0.37, "3 eV": 2.2, "5 eV": 1.8}, "plasmonic_quality_−ε1/ε2_at_633_nm": 5.4, "colour_CIELAB": {"L*": 82, "a*": 3, "b*": 69, "C*": 69}, "sunlight_absorbed_by_an_opaque_piece_percent": 28, "daylight_through_a_10_nm_film_percent": 89, "width_of_hyperbolic_range_eV": 0.05, "absorption_of_a_small_sphere_in_water_um2_per_um3": {"400 to 700 nm": 54, "700 to 1350 nm": 6.3}, "mean_interband_ε2_from_800_to_2500_nm": 2.9}, "structure": {"cell": {"a": 3.953, "c": 6.577}, "sites": [["La", "2a", 0, 0, 0], ["C", "4e", 0, 0, 0.4022]], "relaxed_in": "r²SCAN", "starting_structure": "a measured one from the Crystallography Open Database"}, "ground_state": {"method": "r²SCAN", "program": "dft", "energy_above_hull_meV_per_atom": 0, "magnetic_order": "none"}, "notes_on_the_results": {"notes": ["The free electrons' plasma energy is 5.74 eV (5.3 across c and 6.6 along c). The plasmon is given for light polarised along c, where the crystal conducts best. With the transitions between bands, the lowest plasmon lies at 2.68 eV, where that polarisation's ε₁ rises through zero and ε₂, with the free electrons' part, is 0.68. By axis, the lowest plasmons are: 2.43 eV across c and 2.68 eV along c.", "Up to 8 eV, the mean ε₂ of the transitions between bands has local peaks of 2.7 at 3.2 eV and 5.0 at 6.5 eV. For light polarised along c, the ε₂ of the transitions between bands is already over 1 at 0.3 eV, the lowest energy that is looked at, so no onset is given. But it falls under 1 higher up. Counting only energies below 5 eV, it stays there longest from 0.59 eV, and that stretch ends at 2.81 eV. It stays under 1 from the plasmon up to 2.81 eV, which is a clear window of 0.13 eV.", "At 633 nm, by axis, ε is −3.2 + 0.79i across c and −6.7 + 0.85i along c. Depending on the polarisation, it reflects 81% across c and 92% along c, a contrast of 11 points.", "Between 0.5 and 5 eV, a small sphere of it in water absorbs with its most prominent peak at 1.93 eV, where its cross-section for each volume is 172 μm² per μm³ and ε is −3.5 + 0.82i for the polarisation that absorbs most. The sphere's plasmon needs ε₁ near −3.5 and a small ε₂.", "From 2.56 eV to 2.61 eV the crystal is hyperbolic: ε₁ is negative for one polarisation and positive for another, and in both larger in size than ε₂. The loss matters least at 2.60 eV, where ε is 1.1 + 0.86i across c and −0.62 + 0.49i along c. Its lower end is set by the positive ε₁, where ε is 0.77 + 0.79i across c. Its upper end is set by the negative ε₁, where ε is −0.45 + 0.53i along c."]}, "run_times": {"this_property": ["r²SCAN single point with independent-particle optics (3 atoms, 1,152 k-points, 28 empty bands): 6.6 min on 4 vCPUs (AMD EPYC)."]}}